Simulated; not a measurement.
{"guest": "F", "face": "Mo(100)", "about": "F on the face and between the atoms under it. That bears on whether it gathers at the face of a growing film of Mo, or is buried in it.", "coverage": "1 F atom in the cell, or 1.3 on each nm²", "method": "Plane-wave PAW DFT in VASP 6.6.1, with its usual datasets at 450 eV. rev-vdW-DF2 made the structures, from the proposals of the learned potential PET-MAD. RPBE, BEEF-vdW and r²SCAN+rVV10 are single points on those, with all lengths scaled to each one's own lattice. The face is an ideal one, in a small cell with no other defect, and energies are electronic unless they say otherwise. The slab is Mo56, 9.3 Å thick with its lowest 16 atoms held, in a cell of 0.79 nm² by 22.9 Å. Its k-mesh is 3×3 for structures and 4×4 shifted for energies, which are extrapolated from a Gaussian smearing of 0.2 eV, and have a dipole correction. The slab's runs have no spin, and each state was tested for a magnet from one start in rev-vdW-DF2. Against rev-vdW-DF2's, lengths are +0.9% in RPBE, +0.6% in BEEF-vdW, +0.0% in r²SCAN+rVV10. A depth is measured from the surface that a ball of radius 4 Å traces as it rolls over the film's nuclei. An atom is on the face where that is negative, shallow down to 2.15 Å, and deep from there to 4.3 Å.", "search": "PET-MAD relaxed 134 starts of the atom, on the face and under it, and found 14 minima that leave the other atoms on their sites. DFT relaxed the lowest few of each zone, and also started in up to three shallow holes where PET-MAD has no minimum. A zone's state is the lowest that ended there. Any structure in which whole planes of the film had slid was set aside, even if lower, since these values are for the unfaulted film. PET-MAD then tried 96 bands between near minima, and 48 pushes of the atom. A top is the highest saddle that DFT converged on the lowest route that was found between two states, and was followed down on both sides. A route may begin at any site on the face whose depth is less than −0.8 Å, since moves along the face are taken to be easier. A lower state or route may exist, and a hop this near the face needn't have the bulk's barrier. Last, as a test, each buried state with a film atom over 0.6 Å off its clean site was shaken at random, by about 0.08 Å an atom, and relaxed again. One such shake can miss an unstable state.", "known_errors": ["Our check against measurements, mostly quoted ones, had only lone atoms in pure metals, with no halogen and only two on a lattice site. It added the interstitials' zero-point energies. For the deepest H's energy against the enthalpy of solution in the bulk, in 14 cases (H), rev-vdW-DF2 was off by a mean 0.11 eV (24% of their mean size), and by 21% in the changes between them, which met our mark. The first figure is 42% in RPBE, 52% in BEEF-vdW and 23% in r²SCAN+rVV10. For the face's state against the deepest, beside the enthalpy of segregation, in 15 cases (C, S, Si and H), rev-vdW-DF2 was off by a mean 0.29 eV (23% of their mean size), and by 56% in the changes between them, which missed our mark. The first figure is 25% in RPBE, 25% in BEEF-vdW and 30% in r²SCAN+rVV10. Those on a lattice site were off by 0.70 eV (50%) and 0.75 eV (79%), against measurements that we had marked beforehand as weak.", "For the barriers against measured ones, most of which are of diffusion in the bulk and were set beside the inner hop's, in 15 cases (C, H, N and O), rev-vdW-DF2 was off by a mean 0.24 eV (18% of their mean size), and by 34% in the changes between them, which missed our mark. The first figure is 17% in RPBE, 19% in BEEF-vdW and 19% in r²SCAN+rVV10.", "In random samples, the differences between a case's states and tops moved by a mean 0.01 eV (1% of their mean size) and at most 0.10 eV, in 174 cases, with two more k-points each way in rev-vdW-DF2. Lone atoms' formation energies then moved by a mean 0.01 eV (1% of their mean size) and at most 0.14 eV, in 171 cases. The Bader charges' grid wasn't tested.", "Our DFT code, a second code with its own datasets, differed on the energies between states and tops by a mean 0.02 eV (1% of their mean size) and at most 0.14 eV, in 122 cases, and in r²SCAN+rVV10 by a mean 0.02 eV (1% of their mean size) and at most 0.15 eV, in 122 cases. It didn't repeat the formation energies.", "On lattice sites, a larger slab moved those differences in rev-vdW-DF2 by a mean 0.11 eV (13% of their mean size) and at most 0.53 eV, in 18 cases, and the formation energies by a mean 0.09 eV (5% of their mean size) and at most 0.59 eV, in 20 cases.", "Between the atoms, a larger slab moved those differences in rev-vdW-DF2 by a mean 0.08 eV (4% of their mean size) and at most 0.37 eV, in 9 cases, and the formation energies by a mean 0.05 eV (4% of their mean size) and at most 0.20 eV, in 9 cases.", "With three times the starts, on the same potential, 1 of 119 states and 1 of 15 tops were new or over 0.05 eV lower."], "states": {"on the face": {"formation_energy_eV": {"from": "HF less ½ H2, in the gas", "rev-vdW-DF2": -1.68, "RPBE": -1.43, "BEEF-vdW": -1.66, "r²SCAN+rVV10": -1.86, "range": "0.43 eV, 26% of their mean size", "signs": "agree"}, "in_rev-vdW-DF2": {"depth_Å": -1.9, "height_over_the_clean_face's_outermost_atoms_Å": 1.73, "nearest_neighbours_Å": {"Mo": [2.15, 2.15]}, "bader_charge_e": -0.71, "largest_move_of_a_film_atom_Å": 0.1, "strain_energy_of_the_film_without_its_guests_on_the_structures_mesh_eV": 0.07, "wavenumbers_cm-1": "121 174 388", "it_and_its_neighbours_Å": "F 0.00 0.00 1.73; Mo -0.87 1.04 0.06; Mo 0.88 -1.04 0.06"}}, "shallow": {"formation_energy_eV": {"from": "HF less ½ H2, in the gas", "rev-vdW-DF2": 3.57, "RPBE": 4.11, "BEEF-vdW": 3.78, "r²SCAN+rVV10": 3.61, "range": "0.54 eV, 14% of their mean size", "signs": "agree"}, "energy_over_that_on_the_face_eV": {"rev-vdW-DF2": 5.26, "RPBE": 5.54, "BEEF-vdW": 5.44, "r²SCAN+rVV10": 5.47, "range": "0.28 eV, 5% of their mean size", "signs": "agree"}, "in_rev-vdW-DF2": {"depth_Å": 2.1, "height_over_the_clean_face's_outermost_atoms_Å": -2.59, "nearest_neighbours_Å": {"Mo": [2.11, 2.13, 2.32, 2.33, 2.39, 2.4]}, "bader_charge_e": -0.82, "largest_move_of_a_film_atom_Å": 0.96, "strain_energy_of_the_film_without_its_guests_on_the_structures_mesh_eV": 2.29, "wavenumbers_cm-1": "139 155 425", "it_and_its_neighbours_Å": "F 0.00 0.00 -2.59; Mo -0.05 -0.05 -0.48; Mo -0.04 -0.04 -4.72; Mo -0.04 2.29 -3.00; Mo 2.29 -0.04 -3.00; Mo -2.36 -0.04 -3.00; Mo -0.04 -2.36 -3.00"}}, "deep": {"formation_energy_eV": {"from": "HF less ½ H2, in the gas", "rev-vdW-DF2": 4.05, "RPBE": 4.57, "BEEF-vdW": 4.23, "r²SCAN+rVV10": 4.05, "range": "0.52 eV, 12% of their mean size", "signs": "agree"}, "energy_over_that_on_the_face_eV": {"rev-vdW-DF2": 5.73, "RPBE": 6.01, "BEEF-vdW": 5.89, "r²SCAN+rVV10": 5.91, "range": "0.28 eV, 5% of their mean size", "signs": "agree"}, "in_rev-vdW-DF2": {"depth_Å": 4.06, "height_over_the_clean_face's_outermost_atoms_Å": -4.48, "nearest_neighbours_Å": {"Mo": [2.04, 2.04, 2.04, 2.05]}, "bader_charge_e": -0.81, "largest_move_of_a_film_atom_Å": 0.41, "strain_energy_of_the_film_without_its_guests_on_the_structures_mesh_eV": 2.07, "wavenumbers_cm-1": "361 533 536", "it_and_its_neighbours_Å": "F 0.00 0.00 -4.48; Mo -0.61 -1.94 -4.57; Mo 1.94 0.61 -4.57; Mo -0.65 0.64 -2.66; Mo -0.57 0.57 -6.36"}}}, "barriers": {"rates": "By transition-state theory for one atom, at kT/h over the highest in free energy of the top and the two states, with no tunnelling or count of equivalent paths. Only that atom vibrates, harmonically and as in rev-vdW-DF2, with modes under 50 cm⁻¹ raised to that. At a top it has the two modes across its own motion.", "°C": [200, 300, 400], "from the face to the shallow state": {"route": "PET-MAD's route has 2 saddles, of which DFT tried the highest 2.", "inward": {"barrier_eV": {"rev-vdW-DF2": 5.56, "RPBE": 5.79, "BEEF-vdW": 5.69, "r²SCAN+rVV10": 5.75, "range": "0.23 eV, 4% of their mean size"}, "rev-vdW-DF2_zero_point_change_to_the_top_eV": 0.02, "rev-vdW-DF2_prefactor_at_300_°C_per_s": "1.4e+12", "log10_rate_constant_per_s": {"rev-vdW-DF2": [-47.2, -36.9, -29.6], "RPBE": [-49.7, -39.0, -31.4], "BEEF-vdW": [-48.6, -38.0, -30.6], "r²SCAN+rVV10": [-49.3, -38.6, -31.1], "range": [2.5, 2.1, 1.8]}}, "outward": {"barrier_eV": {"rev-vdW-DF2": 0.3, "RPBE": 0.25, "BEEF-vdW": 0.24, "r²SCAN+rVV10": 0.28, "range": "0.06 eV, 22% of their mean size"}, "rev-vdW-DF2_zero_point_change_to_the_top_eV": 0.02, "rev-vdW-DF2_prefactor_at_300_°C_per_s": "1.5e+12", "log10_rate_constant_per_s": {"rev-vdW-DF2": [8.8, 9.4, 9.8], "RPBE": [9.3, 9.8, 10.2], "BEEF-vdW": [9.4, 9.9, 10.2], "r²SCAN+rVV10": [9.1, 9.6, 10.0], "range": [0.6, 0.5, 0.4]}}, "top_in_rev-vdW-DF2": {"depth_Å": 1.81, "height_over_the_clean_face's_outermost_atoms_Å": -2.45, "nearest_neighbours_Å": {"Mo": [2.04, 2.04, 2.1, 2.33, 2.42]}, "bader_charge_e": -0.81, "largest_move_of_a_film_atom_Å": 0.69, "strain_energy_of_the_film_without_its_guests_on_the_structures_mesh_eV": 2.31, "wavenumbers_cm-1": "439 549", "it_and_its_neighbours_Å": "F 0.00 0.00 -2.45; Mo 1.71 0.90 -3.08; Mo -0.90 -1.71 -3.08; Mo -0.91 0.91 -0.80; Mo 1.45 -1.45 -1.37; Mo -0.73 0.73 -4.64"}, "minima_on_its_two_sides_in_rev-vdW-DF2": {"outer": {"is": "on the face", "depth_Å": -1.8, "eV_against_the_top_on_the_structures_mesh": -5.41}, "inner": {"is": "shallow", "depth_Å": 2.1, "eV_against_the_top_on_the_structures_mesh": -0.26}}}, "from the shallow state to the deep state": {"route": "PET-MAD's route has 4 saddles, of which DFT tried the highest 4.", "inward": {"barrier_eV": {"rev-vdW-DF2": 0.78, "RPBE": 0.75, "BEEF-vdW": 0.73, "r²SCAN+rVV10": 0.77, "range": "0.05 eV, 7% of their mean size"}, "rev-vdW-DF2_zero_point_change_to_the_top_eV": 0.02, "rev-vdW-DF2_prefactor_at_300_°C_per_s": "1.4e+12", "log10_rate_constant_per_s": {"rev-vdW-DF2": [3.6, 5.1, 6.1], "RPBE": [3.9, 5.3, 6.3], "BEEF-vdW": [4.1, 5.5, 6.5], "r²SCAN+rVV10": [3.7, 5.2, 6.2], "range": [0.5, 0.4, 0.4]}}, "outward": {"barrier_eV": {"rev-vdW-DF2": 0.3, "RPBE": 0.29, "BEEF-vdW": 0.28, "r²SCAN+rVV10": 0.33, "range": "0.05 eV, 17% of their mean size"}, "rev-vdW-DF2_zero_point_change_to_the_top_eV": -0.02, "rev-vdW-DF2_prefactor_at_300_°C_per_s": "7.1e+12", "log10_rate_constant_per_s": {"rev-vdW-DF2": [9.8, 10.4, 10.8], "RPBE": [10.0, 10.5, 10.9], "BEEF-vdW": [10.0, 10.5, 10.9], "r²SCAN+rVV10": [9.5, 10.1, 10.6], "range": [0.5, 0.4, 0.3]}}, "top_in_rev-vdW-DF2": {"depth_Å": 3.74, "height_over_the_clean_face's_outermost_atoms_Å": -4.11, "nearest_neighbours_Å": {"Mo": [2.0, 2.0, 2.06, 2.3]}, "bader_charge_e": -0.81, "largest_move_of_a_film_atom_Å": 0.45, "strain_energy_of_the_film_without_its_guests_on_the_structures_mesh_eV": 2.35, "wavenumbers_cm-1": "466 627", "it_and_its_neighbours_Å": "F 0.00 0.00 -4.11; Mo -1.62 1.04 -4.65; Mo 1.04 -1.62 -4.66; Mo 1.03 1.01 -2.65; Mo -1.40 -1.39 -2.93"}, "minima_on_its_two_sides_in_rev-vdW-DF2": {"outer": {"is": "deep", "depth_Å": 3.16, "eV_against_the_top_on_the_structures_mesh": -0.29}, "inner": {"is": "deep", "depth_Å": 4.14, "eV_against_the_top_on_the_structures_mesh": -0.28}}}}, "run_times": ["rev-vdW-DF2 single points on a crystal at several volumes in VASP (1 atoms): 353 s on 16 vCPUs (AMD EPYC).", "RPBE single points on a crystal at several volumes in VASP (1 atoms): 25 s on 16 vCPUs (AMD EPYC).", "BEEF-vdW single points on a crystal at several volumes in VASP (1 atoms): 420 s on 16 vCPUs (AMD EPYC).", "r²SCAN+rVV10 single points on a crystal at several volumes in VASP (1 atoms): 94 s on 16 vCPUs (AMD EPYC).", "a search with the learned potential PET-MAD, 6 runs (56 to 57 atoms): 20 to 2,711 s each on 16 vCPUs (AMD EPYC).", "rev-vdW-DF2 relaxation of a slab in VASP, with the learned potential PET-MAD choosing the steps, 14 runs (56 to 57 atoms): 776 to 7,530 s each on 16 vCPUs (AMD EPYC, Intel Xeon).", "rev-vdW-DF2 single point on a slab in VASP, with Bader's charges by critic2, 8 runs (56 to 57 atoms): 522 to 1,481 s each on 16 vCPUs (AMD EPYC, Intel Xeon).", "RPBE, BEEF-vdW and r²SCAN+rVV10 single points on a slab in VASP, 6 runs (56 to 57 atoms): 1,719 to 4,064 s each on 16 vCPUs (AMD EPYC, Intel Xeon).", "rev-vdW-DF2 test for spin in VASP (56 atoms): 5,127 s on 16 vCPUs (AMD EPYC).", "rev-vdW-DF2 test for spin, force constants of a guest, and single point without it in VASP, 5 runs (57 atoms): 4,291 to 27,176 s each on 16 vCPUs (AMD EPYC, Intel Xeon).", "rev-vdW-DF2 search for a saddle in VASP, with the learned potential PET-MAD choosing the steps, 6 runs (57 atoms): 2,223 to 5,051 s each on 16 vCPUs (AMD EPYC, Intel Xeon).", "rev-vdW-DF2 band between two minima in VASP, with the learned potential PET-MAD choosing the steps (57 atoms): 3,865 s on 32 vCPUs (AMD EPYC).", "rev-vdW-DF2 relaxations from a saddle's two sides in VASP, with the learned potential PET-MAD choosing the steps, 2 runs (57 atoms): 2,904 to 9,046 s each on 16 vCPUs (AMD EPYC).", "rev-vdW-DF2 relaxation of a molecule, and its single points in four functionals, in VASP, 2 runs (2 atoms): 132 to 278 s each on 16 vCPUs (AMD EPYC, Intel Xeon)."]}